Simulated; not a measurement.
{"series": "The residual resistivity of Al3Li (L12) as it loses its order", "what_changes": "the long-range chemical order, and lastly the lattice", "about": "These values are gathered from the members' own records, and the series may have further members that aren't given here. A pair of members is compared in the methods that have both. The methods disagree on it if two put it in opposite orders, each by more than any stated margin, and it's otherwise too close to tell if one is within that margin. Signs are counted likewise. A percentage is null where the mean size is within the margin. Agreement between methods doesn't show that they're right.", "quantities": [{"quantity": "the residual resistivity, in µΩ·cm", "methods_and_checks": [{"for": ["an order of 0.74", "an order of 0.00"], "about": "The Kubo–Greenwood formula on plane-wave DFT in VASP, with our own extrapolation from an added scattering rate η to none, in three random supercells of about 200 sites, with their atoms at rest after relaxations by a learned potential and then PBEsol. The cells' scatter leaves a value unsure by several per cent or more, in all the methods alike, so close members' order is unsure. We didn't calculate whether a crystal would hold so much disorder. We compared about 680 of our results with about 3 defects for each 100 sites, in PBEsol, with the dilute limit by another method and program, which they needn't match exactly. In hosts with ample carriers, about 530 defects with no spin gave a median of 0.99 times that limit, with four fifths between 0.78 and 1.22 times, and all between 0.3 and 2.5. Another 70 weak scatterers, whose limit is under 5 µΩ·cm, gave 0.8 to 2.3 times, and 34 that were run with spin 0.2 to 1.9. In semimetals and other hosts with few carriers, 46 gave 0.1 to 3.3 times. That leaves out the cases that we call unresolved and ten whose guests lay in another place, and no larger amount was compared. The functionals share these errors, so their spread is no bound on them. This method narrowly passed its lab check on crystals. r²SCAN (or PBEsol, for three with moments) was off by a factor of 1.32 on average, where our limit for passing is 1.35, against the measured residual resistivities of 21 crystals with 2 to 26% of vacancies or solutes. It gave 0.6 to 1.3 times the measured value, but 3.5 times for one nitride whose perfect crystal is unstable. It put in the right order all ten pairs that differ only in amount, and whose measured values differ by over 20%. None had interstitials or exchanged atoms, and none was of NiAl, TiN, Ru, Mo, Rh or Ir."}, {"for": ["amorphous"], "about": "The Kubo–Greenwood formula on plane-wave DFT in VASP, with our own extrapolation from an added scattering rate η to none, in three glasses of about 140 atoms that a learned potential quenched, with their atoms at rest after relaxations by a learned potential and then PBEsol. The cells' scatter leaves a value unsure by several per cent or more, in all the methods alike, so close members' order is unsure. We haven't tested the size of the glass's cell, or the speed of its quench. This method missed its lab check on glasses. r²SCAN (or PBEsol, for one with moments) was off by a factor of 1.5 on average, where our limit for passing is 1.35, against the measured resistivities of 14 amorphous alloys of transition metals with Si, Al or N. It was too low for 12 of them, and sevenfold too low for the richest in Si. It also put two of Ti with Si in the wrong order, among three pairs that differ only in composition. All were of two elements, only one had N, and none had Cu, Ru, Rh, Ir, B, C, O or two transition metals."}], "members": [{"member": "an order of 0.74", "r²SCAN": 19.1, "PBEsol": 18.2, "LDA": 18.1}, {"member": "an order of 0.00", "r²SCAN": 28.1, "PBEsol": 26.3, "LDA": 26.2}, {"member": "amorphous", "r²SCAN": 49.3, "PBEsol": 45.4, "LDA": 45.5}], "agreement": {"margin": 2.0, "all methods": {"on_each_member's_sign": {"agree": 3, "disagree": 0}, "on_each_pair's_order": {"agree": 3, "disagree": 0}}, "PBEsol against r²SCAN": {"on_each_member's_sign": {"agree": 3, "disagree": 0}, "on_each_pair's_order": {"agree": 3, "disagree": 0}, "mean_difference": -2.2, "mean_absolute_difference_as_percent_of_the_mean_size": 6.8, "mean_absolute_difference_in_changes_between_members_as_percent_of_their_mean_size": 9.9}, "LDA against r²SCAN": {"on_each_member's_sign": {"agree": 3, "disagree": 0}, "on_each_pair's_order": {"agree": 3, "disagree": 0}, "mean_difference": -2.23, "mean_absolute_difference_as_percent_of_the_mean_size": 6.9, "mean_absolute_difference_in_changes_between_members_as_percent_of_their_mean_size": 9.3}}}]}